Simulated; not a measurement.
{"formula": "EuGa2", "space_group": "Imma", "property": "magnetic ground state among collinear orders", "method": {"name": "r²SCAN", "program": "dft", "known_error": "On compounds whose moments are Eu's in our tests, it told rightly whether a magnet has a net moment or is an antiferromagnet in 40 of 65, gave a net moment to 25 of the 51 antiferromagnets, and gave moments to all 6 that have no magnetic order. Its competing phases and elements may have used one too. Put on one zero, their energies agreed within 0.13 meV per atom in nine of ten, but about one magnetic run in fifty ended in another state."}, "notes": ["The moments are spins alone, and a site's is that within a sphere whose radius is about 0.4 of its atom's shortest bond.", "The polarisation is averaged over about 0.1 eV.", "Eu's filled 4f levels lie too high, and can add states of one spin at the Fermi level, so the polarisation may be far too large.", "A real form can lie above another if it is made at high pressure or temperature. DFT can also misrank two forms, as r²SCAN puts rutile above anatase, and hcp Co above bcc.", "r²SCAN puts Eu's filled 4f levels too high, which narrows the gap of a compound of divalent Eu or closes it, and its volume can be 5% too small.", "r²SCAN can choose the wrong magnetic order in a metal."], "caution": "Some of these results are doubtful; see the notes after them.", "structure": {"cell": {"a": 4.558, "b": 7.525, "c": 7.654}, "sites": [["Eu", "4e", 0, 0.25, 0.0442], ["Ga", "8h", 0, 0.0609, 0.6616]], "relaxed_in": "r²SCAN", "starting_structure": "a measured one from the Crystallography Open Database"}, "values": {"magnetic_order": "ferromagnetic", "kind_of_order_is_decided_in_this_method": true, "net_moment_μB_per_formula_unit": 7.09, "magnetisation_T": 1.26, "site_moments_μB": {"Eu": 6.83}, "spin_polarisation_at_fermi_level_percent": 71, "list_of_orders": [{"order": "parallel spins", "energy_meV_per_magnetic_atom": 0}, {"order": "spins opposed in none of the Eu–Eu pairs at 3.82 Å and 1/4 at 3.89 Å", "energy_meV_per_magnetic_atom": 11.5}, {"order": "spins opposed in half of the Eu–Eu pairs at 3.82 Å and none at 3.89 Å", "energy_meV_per_magnetic_atom": 15.2}, {"order": "spins opposed in all of the Eu–Eu pairs at 3.82 Å and half at 3.89 Å", "energy_meV_per_magnetic_atom": 24}]}, "ground_state": {"method": "r²SCAN", "program": "dft", "energy_above_hull_meV_per_atom": 7}, "notes_on_the_results": {"notes": ["By their coarse meshes of k-points, the list's energies can be several meV off.", "The crystal lies 7 meV per atom above another structure of this formula, one from the Materials Project in space group P6/mmm.", "This is the lowest state found from ten collinear starts. The list's distances and energies, per Eu, are from rougher runs with fewer k-points, on the structure relaxed from parallel spins. With the two compared states relaxed and with the full k-points, the best other state of short period (spins opposed in half of the pairs at 3.82 Å and none at 3.89 Å) lies 15.7 meV per Eu higher. An order that turns over less often, as with two layers up and two down, or unevenly, as with one spin in four, lies closer to parallel spins, at +11.0 meV per Eu with the full k-points, but isn't counted as the best other state. The list leaves out further states, from +26 up."]}}